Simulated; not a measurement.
{"formula": "SrAgAsO4", "space_group": "Cmcm", "property": "doping limits", "method": {"name": "r²SCAN supercells of the charged native defects, at one k-point, corrected for their size, and set against HSE06's band edges", "program": "VASP 6.6.1, with our DFT code for the band edges and the permittivity, and pydefect 0.10.1 for the correction", "known_error": "Where two crystals' limits differed by 0.75 eV or more, the one with the lower value had reached the higher measured carrier density in 26 of 26 p-type pairs, mostly against three oxides, and 36 of 47 n-type ones, and in wide gaps the limits can be too hopeful by 0.7 eV or more."}, "notes": ["The limits are from vacancies of Ag, Sr, As and O; the vacancy of a whole AsO₄ ion; interstitial Ag, Sr, As and O; the antisites O on Ag, O on Sr, O on As, Ag on O, Sr on O, Sr on Ag, As on O, As on Ag, As on Sr and Ag on Sr. Net charges are in brackets, with any spin. With its electrons paired, each is taken at its usual charges, or, if it has none, at growing charges of both signs, up to one that is too great for it, and beyond 4 only as far as its ions' full charges lead. Unpaired electrons are tried where one of those states has a level for them. A listed state needn't be the defect's stable one anywhere in the gap, and at a high charge may include carriers that the host traps beside it. No molecular ion was calculated as an interstitial. The supercell has 84 atoms, and its images lie 9.7 Å apart. There, at one mean-value k-point, away from Γ, VASP relaxed 113 defect structures with PBEsol, and then, with r²SCAN, each defect's best at each charge that it held. A relaxation stops, often at its first step in the second functional, once it is predicted to gain under 4 meV more in the first or 8 meV in the second, and that gain is counted. One that runs out of steps may have up to 50 meV left. The size correction (after Kumagai and Oba) uses a static permittivity of 7.4 to 13.7 by axis.", "A limit is the Fermi level at which the first of these native defects costs nothing, and says nothing of whether a dopant dissolves or is shallow.", "The remaining notes are on the crystal's structure and ground state.", "r²SCAN puts Cu's and Ag's filled d levels too high, so such a compound's gap is typically 0.8 to 1.5 eV too narrow, and can close."], "caution": "Some of these results are doubtful; see the notes after them.", "structure": {"cell": {"a": 6.1, "b": 9.677, "c": 7.206}, "sites": [["Ag", "4c", 0, 0.3146, 0.25], ["Sr", "4a", 0, 0, 0], ["As", "4c", 0, 0.647, 0.25], ["O", "8f", 0, 0.2521, 0.5593], ["O", "8g", 0.2231, 0.541, 0.25]], "relaxed_in": "r²SCAN", "starting_structure": "a calculated one, made by putting other elements into a structure from the Materials Project or the Crystallography Open Database and relaxing it with the learned potential PET-OMat"}, "values": {"host_band_gap_eV": 3.12, "p_type_limit_above_valence_band_eV": null, "n_type_limit_below_conduction_band_eV": 1.37, "growth_for_these_limits": "the one that needs the least gas", "are_only_lower_bounds": true}, "ground_state": {"method": "r²SCAN", "program": "our DFT code", "energy_above_hull_meV_per_atom": 37, "magnetic_order": "none"}, "notes_on_the_results": {"notes": ["Aligned by the mean electrostatic potential, HSE06's valence-band top lies 0.83 eV below r²SCAN's, and its conduction-band bottom 0.41 eV above r²SCAN's, whose gap is 1.88 eV with the supercell's settings. The chemical potentials are bounded by the crystal's competing phases, calculated in our DFT code with r²SCAN at 0 K, and by O₂ at 1000 K and 1 bar, with free energies from CODATA and the NIST-JANAF tables. Any lower form of its own formula is ignored. These energies put the crystal 37 meV per atom above its competing phases of other formulas, so it is taken as level with them, which narrows the chemical potentials' range or fixes them.", "p-type limit: not settled, since a calculation gave no energy for As on Sr (3+), which might pin first. The structures that did settle put it at 0.70 eV or more, counted from the valence-band top into the gap. With the Fermi level at that value, Sr on Ag (+) costs nothing. This is with chemical potentials, counted from the elements at 0 K, of 0.00 eV for Ag, −6.88 eV for Sr, −2.89 eV for As and −0.79 eV for O, in equilibrium with elemental Ag, solid Sr₃(AsO₄)₂ from the Materials Project, solid Ag₃AsO₄ (structure by analogy) and solid SrAs₂O₆ from the Materials Project. By these energies the crystal can't form from O₂ at 1000 K and 1 bar (−1.10 eV for O), so the growth that needs the least of that gas is taken, whether or not it is the best. For p-type doping it is usually the worst. The limit depends on how stable solid Ag₃AsO₄ really is, for which only a predicted structure was used.", "In that growth, with the Fermi level at the valence-band top, the formation energies, in the order in which the donors would pin it, are −0.70 eV for Sr on Ag (+), −0.10 eV for interstitial Ag (+), 0.91 eV for the AsO₄ vacancy (3+), 0.91 eV for As on Ag (2+), 0.72 eV for Ag on O (+), 0.81 eV for As on Sr (+), 1.68 eV for interstitial As (2+, spin 1/2), 2.95 eV for As on O (3+), 2.09 eV for the O vacancy (2+), 2.81 eV for the AsO₄ vacancy (2+, spin 1/2), 3.17 eV for As on O (2+, spin 1/2), 1.71 eV for the O vacancy (+, spin 1/2), 2.32 eV for As on Ag (+, spin 1/2), 6.65 eV for O on As (2+, spin 1/2), 4.10 eV for As on O (+) and 7.05 eV for O on As (+, spin 1). Where a defect costs more at a greater charge, by these energies it never takes that charge with the Fermi level in the gap. For interstitial Sr (2+), interstitial As (5+), interstitial As (3+), a lower form of O on As (+, spin 1), O on As (3+), Sr on O (2+), Sr on O (4+) and a lower form of As on O (3+) there is only a rough estimate from PBEsol, by which each would pin the Fermi level later. Sr on Ag (+) has 6 O at 2.44 to 2.75 Å, where Ag had 4 O at 2.31 to 2.58 Å.", "n-type limit: 1.37 eV, counted from the conduction-band bottom into the gap. With the Fermi level there, Ag on Sr (−) costs nothing. This is in the same growth. The limit depends on how stable solid Ag₃AsO₄ really is, for which only a predicted structure was used.", "In that growth, with the Fermi level at the conduction-band bottom, the formation energies, in the order in which the acceptors would pin it, are −1.37 eV for Ag on Sr (−), −1.26 eV for the Ag vacancy (−), −2.05 eV for the Sr vacancy (2−), 0.05 eV for the Sr vacancy (−, spin 1/2), 0.51 eV for O on Sr (2−), 3.47 eV for the As vacancy (5−), 0.74 eV for interstitial O (−, spin 1/2), 1.19 eV for O on Ag (−), 3.70 eV for Ag on O (3−), 3.39 eV for Ag on O (2−, spin 1/2), 3.23 eV for Ag on O (−), 5.44 eV for As on O (−) and 6.29 eV for O on As (−). Where a defect costs more at a greater charge, by these energies it never takes that charge with the Fermi level in the gap. For the As vacancy (4−), interstitial O (2−), O on Ag (3−), O on Sr (4−), a lower form of O on As (−), O on As (3−), O on As (5−), O on As (2−) and a lower form of As on O (−) there is only a rough estimate from PBEsol, by which each would pin the Fermi level later. Ag on Sr (−) has 6 O at 2.45 to 2.50 Å, where Sr had 6 O at 2.49 Å.", "HSE06 often falls short in a gap this wide. DD-RSH-CAM, a hybrid whose exact exchange follows the crystal's screening in r²SCAN, puts the band edges 5.1 eV apart, by our DFT code and without spin–orbit coupling. In oxides that is often 0.5 eV or more too wide. With its edges in place of HSE06's, the same defects would give an n-type limit of 1.91 eV. In our tests on four oxides and nitrides, published n-type limits lay within about 0.2 eV of DD-RSH-CAM's, and three p-type ones between the two hybrids'.", "O on Ag (+), O on Sr (2+), O on Sr (+), Ag on O (3+), Ag on O (2+), As on O (5+), As on Ag (4+) and As on Ag (3+) are left out, since each doesn't hold that charge here, and takes electrons from the valence band or from distant atoms. O on As (7−), Sr on O (2−), As on O (3−) and As on O (2−) are left out, since each doesn't hold that charge here, and gives electrons to the conduction band or to distant atoms. O on Sr (−) is left out, since it gave no energy, so a limit may in truth lie deeper in the gap. Whether a defect holds a charge was tested only in PBEsol or r²SCAN, so a state that is left out might be held with the Fermi level between r²SCAN's band edge and HSE06's. One of the runs for each of O on As (+, spin 1), O on Sr (2−) and O on As (−) gave no usable energy, so a cheaper form may have been missed. A hole or an electron in a wide orbital that is made of a band's own states is taken to move with that band's edge from r²SCAN to HSE06. The formation energies above include that change, which is 1.67 eV for the O vacancy (2+) and 0.83 eV for the O vacancy (+, spin 1/2)."]}, "run_times": {"this_property": ["Our DFT code, r²SCAN single point (14 atoms, 48 k-points): 7 s on 4 vCPUs (Intel Xeon).", "Our DFT code, HSE06 single point with band energies (14 atoms, 48 k-points, bands at 3 k-points): 52 s on 16 vCPUs (AMD EPYC).", "Our DFT code, r²SCAN single point with band energies (14 atoms, 90 k-points, bands at 4 k-points): 12 s on 4 vCPUs (Intel Xeon).", "Our DFT code, r²SCAN DFPT Γ-point phonons, permittivity and Born charges with their ground state (14 atoms, 72 k-points, further k-points of its own for the field's response): 6.0 min on 4 vCPUs (AMD EPYC 7R43).", "pydefect, finite-size charge corrections, 140 runs: 2 to 4 s each on 4 vCPUs, summing to 6.0 min.", "Our DFT code, r²SCAN DFPT permittivity and Born charges with their ground state (14 atoms, 72 k-points, further k-points of its own for the field's response): 13 s on 16 vCPUs (AMD EPYC).", "Our DFT code, RPA@r²SCAN dielectric matrix at one q-point with its ground state (14 atoms, 4 k-points, 887 empty bands, 150 eV screening cutoff): 36 s on 16 vCPUs (Intel Xeon).", "Our DFT code, DD-RSH-CAM single point (14 atoms, 48 k-points): 62 s on 16 vCPUs (Intel Xeon).", "Our DFT code, DD-RSH-CAM's screened stand-in single point with band energies (14 atoms, 48 k-points, bands at 3 k-points): 93 s on 16 vCPUs (Intel Xeon).", "Its runs, timed or not, include those on the perfect crystal, and any on an element, but not those behind its hull of competing phases."]}}